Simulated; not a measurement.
{"material": "amorphous SiO₂/largely crystalline HfO₂ with an oxide layer of 50% Ta and 50% Tl", "family": "dipole layers between amorphous silica and largely crystalline hafnia", "design": {"dopant": "Tl", "codopant": "Ta", "share": 50}, "added_cations_1e14_per_cm2": {"Ta": 3.63, "Tl": 3.63}, "method": "Learned potentials made this structure. NEP89 quenched the two films, and PET-MAD relaxed them, and then, with every mass set to 25 u, melted the middle of the stack at 5000 K, held it at 3200 K for 4.5 ps, cooled it to 1400 K in 9 ps and then to 100 K, and relaxed it. r²SCAN at 500 eV (PAW, Γ point, dipole correction) then relaxed it for up to 12 steps, towards 0.12 eV/Å. Atoms tagged 0 stayed where the potentials put them, and those tagged 2 moved as one body. The undoped stacks' and crystalline oxides' values were calculated beforehand in the DFT code, with the same PAW files. A threshold shift is the vacuum step of a blank, which is the same stack with a layer of HfO₂, less this stack's.", "check_against_measurements": "This method missed its check: for six elements, differences between mean shifts were 0.32 V off, where 0.25 was allowed and predicting no change gives 0.44. That supports a large change's direction, and not its size. The other quantities are unchecked. No measured shift was compared for Tl.", "limits": "There is no silicon channel, gate metal or fixed charge, and the layer was put at the interface by hand. The potentials have no explicit long-range electrostatics. PET-MAD's energies favour large dipoles more than r²SCAN's do, so it probably exaggerates differences between layers. The slab's free faces can set its gap. The melt's height is fixed by an assumed volume for each oxide, which the added thickness mostly repeats.", "note": "This is one small glass. Its step scatters from glass to glass by 0.6 to 1.2 V, depending on the layer, so only the mean of many is a prediction. A state's shares are as the DFT code divides it among the atoms, and another division would give other shares.", "zero_of_the_shifts": "The blank only adds HfO₂ to HfO₂, which should shift nothing, yet its vacuum step lies 0.26 ± 0.05 V from that of the stack with no layer, for an unknown cause. So the zero of these shifts is unsure by about that much, and those from the blank were mostly more negative than the measured ones.", "threshold_shift_of_all_cells_V": {"mean": -0.627, "standard_error": 0.073, "cells": 128, "mean_from_the_stack_with_no_layer": -0.362}, "r2SCAN": {"vacuum_step_hafnia_less_silica_eV": -0.282, "slab_gap_eV": 3.568, "highest_filled_state_shares": {"Si": 0.01, "O": 0.72, "Hf": 0.0, "Ta": 0.02, "Tl": 0.24}, "lowest_empty_state_shares": {"Si": 0.03, "O": 0.37, "Hf": 0.0, "Ta": 0.0, "Tl": 0.59}, "threshold_shift_V": -2.023, "largest_force_left_eV_per_angstrom": 0.193, "dopants": {"Ta": {"effective_coordination_number": 4.57, "oxygen_bond_angstrom": 1.904, "share_of_its_oxygens_on_Si": 0.44, "share_of_its_oxygens_on_Hf": 0.44}, "Tl": {"effective_coordination_number": 3.5, "oxygen_bond_angstrom": 2.602, "share_of_its_oxygens_on_Si": 0.54, "share_of_its_oxygens_on_Hf": 0.38}}, "Si_O_Si_bridges": 41, "oxygens_on_one_Si": 14, "O_O_bonds": 0}, "structure_from_the_learned_potentials": {"cell_angstrom": [10.5, 10.5, 30.0], "elements": "Si O Si Si Si O O Si O O Si O O O O O Si O Si O O O O Si O Si Si O O O O Si O O O Si Si Si O O O Si Si Si Si O Si O O O O O O Si O O Si O O O O O O O O O Si O O Si O O Hf Hf O O O O Hf O Hf O O O O O O O Hf O O O O Hf Hf O O O Hf Hf O O Hf Hf O O O Hf O O O O O O O Hf Hf O Hf O O O O O O O O Hf O Hf O Hf Hf O O Hf O Hf O Hf O Hf Hf O O O O O Ta Ta Ta O Tl O O O O Tl Tl Ta Tl O O O", "tags": "00010100000110000111010101100011010000111011011010101100001101001110101121222121112211121121222212212221221122112221221111221112121121122122111111111111111111111111", "positions_angstrom": [[4.517, 4.554, 6.478], [3.075, 4.313, 7.171], [4.161, 9.939, 6.495], [8.05, 6.99, 12.313], [8.043, 7.101, 6.56], [4.048, 0.885, 10.569], [4.951, 3.144, 5.821], [3.866, 0.668, 8.976], [1.1, 3.578, 8.838], [8.564, 9.489, 8.926], [5.426, 1.963, 6.838], [8.642, 0.374, 11.27], [8.3, 2.774, 12.629], [9.339, 2.092, 8.566], [1.422, 2.11, 6.73], [8.844, 5.83, 5.964], [1.598, 0.598, 7.311], [7.736, 0.473, 13.67], [1.063, 2.193, 13.637], [8.341, 8.125, 11.186], [9.036, 8.365, 6.622], [7.487, 7.786, 16.982], [6.899, 2.22, 7.404], [2.549, 9.852, 17.191], [2.257, 0.732, 8.79], [5.792, 5.397, 11.301], [9.05, 9.458, 10.543], [7.51, 6.721, 8.058], [4.508, 1.939, 8.192], [8.569, 0.456, 6.669], [2.406, 10.029, 12.063], [1.24, 8.892, 12.027], [5.689, 4.797, 7.584], [9.845, 8.35, 15.856], [2.621, 10.382, 6.275], [6.006, 6.187, 8.357], [9.541, 4.578, 6.679], [8.461, 1.982, 7.185], [5.576, 6.173, 9.876], [4.44, 4.861, 11.86], [0.137, 9.301, 10.861], [9.264, 9.726, 7.459], [0.377, 4.331, 15.624], [0.781, 8.636, 15.145], [1.624, 3.633, 7.285], [0.603, 8.887, 13.542], [8.78, 1.203, 12.686], [5.227, 0.574, 6.023], [6.485, 6.563, 12.248], [0.638, 4.596, 6.42], [8.875, 5.559, 12.237], [5.017, 7.252, 7.636], [5.655, 9.466, 15.176], [3.263, 0.884, 12.024], [9.304, 4.631, 8.313], [4.519, 5.859, 5.487], [5.155, 7.275, 6.01], [0.322, 10.137, 7.504], [8.418, 7.599, 13.758], [2.174, 2.096, 12.403], [6.736, 7.377, 5.626], [3.377, 8.506, 17.185], [4.384, 8.617, 5.588], [4.37, 9.854, 8.134], [1.891, 7.494, 11.635], [9.709, 3.648, 10.738], [8.446, 4.082, 11.681], [8.979, 3.137, 6.163], [1.707, 7.352, 15.4], [10.008, 3.449, 9.198], [0.31, 3.59, 14.132], [6.994, 4.296, 10.995], [3.683, 2.84, 22.993], [1.938, 6.407, 20.376], [8.926, 1.429, 22.508], [3.685, 1.468, 24.467], [1.936, 3.958, 22.691], [1.711, 10.163, 18.588], [0.184, 2.844, 22.988], [3.575, 2.592, 20.85], [5.384, 1.296, 20.44], [5.917, 1.846, 15.542], [5.432, 1.43, 22.507], [3.681, 6.728, 24.438], [0.38, 3.21, 16.878], [0.266, 7.779, 20.898], [9.078, 10.137, 18.798], [1.938, 9.215, 22.679], [5.203, 6.657, 20.339], [6.597, 4.847, 17.568], [7.184, 4.288, 24.512], [9.047, 4.919, 18.836], [3.68, 4.286, 24.513], [0.187, 8.098, 22.959], [5.432, 5.436, 24.077], [8.932, 3.955, 22.696], [2.0, 2.394, 18.771], [3.69, 9.524, 24.497], [8.936, 0.174, 24.085], [0.194, 8.962, 19.261], [5.432, 3.956, 22.701], [0.186, 4.288, 24.506], [7.186, 8.095, 22.963], [3.679, 3.896, 19.185], [0.183, 6.728, 24.431], [5.429, 6.683, 22.485], [3.818, 0.128, 20.265], [8.925, 6.262, 20.415], [5.441, 9.213, 22.682], [1.936, 6.688, 22.481], [1.995, 1.933, 14.94], [5.754, 7.764, 18.651], [7.181, 1.47, 24.469], [0.188, 9.526, 24.497], [0.186, 1.469, 24.458], [8.949, 1.104, 20.321], [3.688, 8.095, 22.961], [7.181, 6.728, 24.44], [7.332, 3.749, 19.106], [3.607, 7.771, 20.825], [5.454, 2.796, 19.054], [8.935, 2.435, 18.847], [8.928, 6.684, 22.482], [7.19, 9.525, 24.503], [3.698, 5.225, 20.719], [4.373, 5.827, 18.449], [0.268, 10.485, 20.658], [1.935, 5.436, 24.07], [9.086, 7.623, 18.987], [7.181, 2.842, 22.994], [0.185, 2.521, 20.76], [7.459, 8.825, 18.991], [8.933, 5.436, 24.072], [1.475, 7.42, 18.628], [7.205, 7.867, 20.793], [5.439, 0.174, 24.086], [1.94, 1.432, 22.506], [0.169, 3.755, 19.128], [8.936, 9.213, 22.68], [1.939, 0.174, 24.083], [6.937, 0.074, 19.984], [2.058, 1.016, 20.368], [2.602, 6.552, 17.031], [4.354, 6.372, 15.964], [10.327, 1.212, 13.225], [3.306, 0.79, 16.998], [3.738, 3.505, 17.063], [9.667, 5.431, 15.704], [5.871, 6.47, 17.08], [5.937, 0.537, 14.349], [8.522, 6.965, 15.538], [7.287, 2.514, 20.875], [4.341, 7.867, 13.868], [1.861, 4.89, 15.888], [4.482, 0.865, 13.099], [6.847, 6.093, 15.339], [1.905, 4.951, 18.729], [2.603, 6.578, 9.604], [5.15, 4.06, 14.541], [2.354, 2.408, 16.76], [2.255, 5.424, 12.939], [7.006, 5.319, 20.352], [1.434, 9.876, 15.973], [0.227, 5.226, 20.641]]}, "structure_after_r2SCAN": {"cell_angstrom": [10.5, 10.5, 30.0], "elements": "Si O Si Si Si O O Si O O Si O O O O O Si O Si O O O O Si O Si Si O O O O Si O O O Si Si Si O O O Si Si Si Si O Si O O O O O O Si O O Si O O O O O O O O O Si O O Si O O Hf Hf O O O O Hf O Hf O O O O O O O Hf O O O O Hf Hf O O O Hf Hf O O Hf Hf O O O Hf O O O O O O O Hf Hf O Hf O O O O O O O O Hf O Hf O Hf Hf O O Hf O Hf O Hf O Hf Hf O O O O O Ta Ta Ta O Tl O O O O Tl Tl Ta Tl O O O", "tags": "00010100000110000111010101100011010000111011011010101100001101001110101121222121112211121121222212212221221122112221221111221112121121122122111111111111111111111111", "positions_angstrom": [[4.517, 4.554, 6.478], [3.075, 4.313, 7.171], [4.161, 9.939, 6.495], [8.055, 6.875, 12.265], [8.043, 7.101, 6.56], [4.113, 0.747, 10.556], [4.951, 3.144, 5.821], [3.866, 0.668, 8.976], [1.1, 3.578, 8.838], [8.564, 9.489, 8.926], [5.426, 1.963, 6.838], [8.461, 0.24, 11.213], [8.271, 2.642, 12.567], [9.339, 2.092, 8.566], [1.422, 2.11, 6.73], [8.844, 5.83, 5.964], [1.598, 0.598, 7.311], [7.763, 0.349, 13.687], [1.063, 1.852, 13.423], [8.39, 7.985, 11.125], [9.036, 8.365, 6.622], [7.455, 7.231, 16.765], [6.899, 2.22, 7.404], [2.599, 9.248, 17.063], [2.257, 0.732, 8.79], [5.814, 5.278, 11.243], [9.01, 9.376, 10.523], [7.51, 6.721, 8.058], [4.508, 1.939, 8.192], [8.569, 0.456, 6.669], [2.437, 9.811, 11.968], [1.219, 8.733, 11.886], [5.689, 4.797, 7.584], [10.03, 7.7, 15.724], [2.621, 10.382, 6.275], [6.006, 6.187, 8.357], [9.541, 4.578, 6.679], [8.461, 1.982, 7.185], [5.54, 6.096, 9.856], [4.536, 4.676, 11.89], [0.107, 9.291, 10.792], [9.264, 9.726, 7.459], [0.331, 3.89, 15.462], [0.877, 8.174, 14.948], [1.624, 3.633, 7.285], [0.596, 8.602, 13.393], [8.709, 1.057, 12.613], [5.227, 0.574, 6.023], [6.502, 6.465, 12.15], [0.638, 4.596, 6.42], [8.876, 5.437, 12.249], [5.017, 7.252, 7.636], [5.738, 9.054, 15.02], [3.323, 0.655, 11.999], [9.304, 4.631, 8.313], [4.519, 5.859, 5.487], [5.155, 7.275, 6.01], [0.322, 10.137, 7.504], [8.36, 7.473, 13.72], [2.232, 1.879, 12.258], [6.736, 7.377, 5.626], [3.455, 7.934, 17.017], [4.384, 8.617, 5.588], [4.37, 9.854, 8.134], [1.792, 7.362, 11.296], [9.744, 3.588, 10.743], [8.45, 3.973, 11.661], [8.979, 3.137, 6.163], [1.97, 7.019, 15.022], [10.008, 3.449, 9.198], [0.391, 3.249, 13.935], [7.047, 4.221, 10.892], [3.614, 2.074, 22.741], [1.864, 5.68, 20.129], [8.857, 0.664, 22.256], [3.616, 0.702, 24.215], [1.867, 3.192, 22.439], [1.693, 9.459, 18.416], [0.115, 2.078, 22.736], [3.489, 1.873, 20.578], [5.309, 0.594, 20.177], [5.9, 1.347, 15.721], [5.362, 0.664, 22.255], [3.612, 5.962, 24.186], [0.376, 2.683, 16.61], [0.232, 7.058, 20.636], [9.021, 9.418, 18.567], [1.869, 8.449, 22.427], [5.142, 5.917, 20.086], [6.557, 4.163, 17.263], [7.114, 3.523, 24.26], [8.957, 4.193, 18.599], [3.611, 3.52, 24.261], [0.118, 7.332, 22.707], [5.362, 4.67, 23.825], [8.863, 3.189, 22.444], [1.854, 1.651, 18.525], [3.62, 8.758, 24.245], [8.867, -0.592, 23.833], [0.136, 8.239, 19.014], [5.362, 3.19, 22.449], [0.116, 3.522, 24.254], [7.117, 7.329, 22.711], [3.592, 3.187, 18.913], [0.114, 5.962, 24.179], [5.36, 5.917, 22.233], [3.76, -0.587, 20.044], [8.815, 5.526, 20.163], [5.372, 8.447, 22.43], [1.867, 5.922, 22.229], [1.879, 1.314, 14.701], [5.737, 7.018, 18.412], [7.112, 0.704, 24.217], [0.119, 8.76, 24.245], [0.116, 0.703, 24.206], [8.885, 0.386, 20.07], [3.618, 7.33, 22.709], [7.112, 5.962, 24.188], [7.25, 3.011, 18.806], [3.543, 7.023, 20.572], [5.363, 2.095, 18.768], [8.871, 1.706, 18.582], [8.858, 5.919, 22.23], [7.121, 8.759, 24.25], [3.684, 4.491, 20.434], [4.28, 5.148, 18.118], [0.19, 9.753, 20.416], [1.866, 4.67, 23.818], [9.022, 6.903, 18.756], [7.112, 2.076, 22.742], [0.102, 1.788, 20.531], [7.397, 8.135, 18.787], [8.864, 4.67, 23.82], [1.459, 6.725, 18.362], [7.147, 7.122, 20.558], [5.369, -0.592, 23.834], [1.87, 0.666, 22.254], [0.091, 3.058, 18.923], [8.867, 8.447, 22.428], [1.87, -0.592, 23.831], [6.868, -0.639, 19.768], [1.984, 0.288, 20.144], [2.663, 6.042, 16.768], [4.397, 5.808, 15.652], [10.302, 0.961, 12.93], [3.383, 0.161, 16.883], [3.468, 2.884, 16.741], [9.553, 4.888, 15.521], [5.879, 5.806, 16.811], [5.961, 0.212, 14.376], [8.521, 6.506, 15.355], [7.211, 1.798, 20.602], [4.321, 7.573, 13.704], [1.698, 4.645, 15.719], [4.495, 0.59, 13.111], [6.904, 5.542, 15.065], [1.821, 4.201, 18.614], [2.212, 7.176, 9.056], [5.096, 3.544, 14.315], [2.227, 1.631, 16.549], [2.172, 5.198, 12.597], [6.899, 4.574, 20.063], [1.466, 9.394, 15.863], [0.115, 4.512, 20.419]]}, "run_times": ["melt and quench of 2 cells with the learned potential PET-MAD, 64 runs (164 atoms): 2,117 to 5,622 s each on 4 vCPUs (AMD EPYC, Intel Xeon).", "r²SCAN relaxation, 128 runs (164 atoms): 115 to 777 s each on 16 vCPUs (AMD EPYC, Intel Xeon).", "HSE06 single point, 4 runs (164 atoms): 643 to 810 s each on 16 vCPUs (AMD EPYC)."]}